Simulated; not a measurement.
{"formula": "C5H4AgF3N2O3S", "space_group": "C2/c", "property": "spin–orbit splittings at the band edges", "method": {"name": "r²SCAN with spin–orbit coupling", "program": "dft", "known_error": "In our tests on 11 semiconductors with no atom heavier than tellurium, r²SCAN's split-off energies were typically 5% under the measured ones (in Carrier and Wei, arXiv:cond-mat/0403409), while its gaps are usually too narrow, and its spin splittings have had only one test against measurement (Sakano et al., arXiv:1205.3005)."}, "notes": ["The bands, and so the gap, were made self-consistent with spin–orbit coupling, with no atom moved.", "The crystal has an inversion, which with time reversal keeps every level twofold, so no band's spins are split.", "Coordinates of k are in the reciprocal axes of the conventional cell.", "The remaining notes are on the crystal's structure and ground state.", "r²SCAN+rVV10 puts Cu's and Ag's filled d levels too high, so such a compound's gap is typically 0.6 to 1.1 eV too narrow, and can close."], "structure": {"cell": {"a": 17.877, "b": 5.166, "c": 18.887, "beta": 92.52}, "sites": [["Ag", "8f", 0.219, 0.1046, 0.2145], ["C", "8f", 0.0403, 0.1917, 0.6308], ["C", "8f", 0.119, 0.1737, 0.4233], ["C", "8f", 0.1313, 0.1959, 0.3513], ["C", "8f", 0.1505, 0.0348, 0.959], ["C", "8f", 0.1919, 0.2082, 0.9201], ["O", "8f", 0.1157, 0.4293, 0.0775], ["O", "8f", 0.134, 0.4777, 0.7049], ["O", "8f", 0.1845, 0.1849, 0.6169], ["N", "8f", 0.1722, 0.0255, 0.3171], ["N", "8f", 0.2021, 0.1781, 0.8514], ["H", "8f", 0.0855, 0.3159, 0.4498], ["H", "8f", 0.1092, 0.3527, 0.3186], ["H", "8f", 0.1434, 0.0679, 0.0147], ["H", "8f", 0.2182, 0.3786, 0.9436], ["S", "8f", 0.1281, 0.3797, 0.6326], ["F", "8f", 0.0178, 0.343, 0.8534], ["F", "8f", 0.0263, 0.0947, 0.5658], ["F", "8f", 0.0439, -0.0033, 0.6771]], "relaxed_in": "r²SCAN+rVV10", "starting_structure": "a measured one from the Crystallography Open Database"}, "values": {"r²SCAN_gap_without_the_coupling_eV": 1.86, "r²SCAN_gap_with_the_coupling_eV": 1.84, "valence_top_at": "near k = (1, 0, −0.08)", "conduction_bottom_at": "near k = (1, 0, −0.08)", "valence_spin_splitting_meV": 0, "valence_spin_splitting_coefficient_α_eV_Å": 0, "conduction_spin_splitting_meV": 0, "conduction_spin_splitting_coefficient_α_eV_Å": 0}, "ground_state": {"method": "r²SCAN+rVV10", "program": "dft", "energy_above_hull_meV_per_atom": 325, "magnetic_order": "none"}, "notes_on_the_results": {"notes": ["Without the coupling, neither edge is a threefold level that lies clear of the other bands, so no split-off energy is given.", "The remaining notes are on the crystal's structure and ground state.", "Its volume ends 9% smaller than in the measured structure from which it began. The calculation leaves out thermal and zero-point expansion."]}, "run_times": {"this_property": ["r²SCAN single point, 2 runs (76 atoms): 15 s (15 k-points) and 40 s (48 k-points) on 16 vCPUs (Intel Xeon).", "r²SCAN single point with band energies, 2 runs (76 atoms, 15 k-points): 12 s (bands at 5 k-points) and 39 s (bands at 36 k-points) on 16 vCPUs (Intel Xeon).", "r²SCAN+SOC single point with band energies (76 atoms, 15 k-points, with a search for the band edges over many further k-points): 2.0 min on 16 vCPUs (Intel Xeon).", "Together these used 61 vCPU-minutes."]}}